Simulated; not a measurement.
{"formula": "SrCaMg2F8", "space_group": "I-4", "property": "point defect", "of": {"defect": "La on Ca's site"}, "method": {"name": "r²SCAN supercell at one k-point, searched from several starting structures in PBEsol, corrected for its size, and set against HSE06's band edges", "program": "VASP 6.6.1, with our DFT code for the band edges and the permittivity, and pydefect 0.10.1 for the correction"}, "notes": ["Charges from +1 to −1 were calculated, in a supercell of 60 atoms whose images lie 10.1 Å apart. There, at one mean-value k-point, away from Γ, VASP relaxed ten defect structures with PBEsol, and then, with r²SCAN, the best at each charge that the defect held. A relaxation stops, often at its first step in the second functional, once it is predicted to gain under 4 meV more in the first or 8 meV in the second, and that gain is counted. One that runs out of steps may have up to 50 meV left. The size correction (after Kumagai and Oba) uses a static permittivity of 10.6 to 13.9 by axis.", "Only the nearest neighbours are listed, so longer bonds may be left out.", "The remaining notes are on the crystal's structure and ground state.", "The gap of a halide in r²SCAN is typically 25 to 35% too narrow, by our tests."], "caution": "Some of these results are doubtful; see the notes after them.", "structure": {"cell": {"a": 5.33, "c": 11.206}, "sites": [["Sr", "2a", 0, 0, 0], ["Ca", "2c", 0, 0.5, 0.25], ["Mg", "2b", 0, 0, 0.5], ["Mg", "2d", 0, 0.5, 0.75], ["F", "8g", 0.165, 0.252, 0.4089], ["F", "8g", 0.1827, 0.749, 0.8346]], "relaxed_in": "r²SCAN", "starting_structure": "a calculated one from the Alexandria database"}, "values": {"stable_charges": null, "transition_levels": null, "formation_energy_with_fermi_level_at_valence_band_top_eV": null, "formation_energy_with_fermi_level_in_mid_gap_eV": null}, "ground_state": {"method": "r²SCAN", "program": "our DFT code", "energy_above_hull_meV_per_atom": 67, "magnetic_order": "none"}, "notes_on_the_results": {"notes": ["The band edges are HSE06's, by our DFT code, 9.2 eV apart. Aligned by the mean electrostatic potential, HSE06's valence-band top lies 1.07 eV below r²SCAN's, and its conduction-band bottom 0.33 eV above r²SCAN's, whose gap is 7.75 eV with the supercell's settings. Unless it is said below, a deep level stays put while those edges move, so its depth changes by that edge's shift.", "The defect's levels aren't settled, since at a charge of −1 the whole cell rearranged. Started from the same rearrangement, the perfect supercell gains nothing that matters in PBEsol, so the rearrangement is the defect's own, and reaches too far for this cell.", "The study goes on without counting those runs of the defect, so none of the numbers below is settled. That leaves no calculated state at a charge of −1, though one there may be stable. It may lie far lower, so any formation energy below may be far too high, and any charge beyond those that were calculated is a guess. As the Fermi level rises through the gap, the defect's charge goes from +1 to 0. (+1/0) lies 6.78 eV above the valence-band top and 2.37 eV below the conduction-band bottom: its electron traps itself on a single La (one with 8 F neighbours). That comes from the closed shell's own orbital, counted from the band edge, which avoids the self-interaction that spreads such a carrier. This level moves with that edge, so HSE06's shift is no part of its depth.", "At a charge of +1, it has 8 F at 2.37 to 2.45 Å, where Ca had 8 F at 2.36 to 2.39 Å. At a charge of 0 the defect has the trapped electron. 99% of its orbital is on one La. The La's 8 bonds to F, of 2.37 to 2.45 Å, lengthen by between 0.12 and 0.23 Å.", "Formation energy, not settled: −2.85 eV with the Fermi level in mid-gap (−7.43 eV at the valence-band top and −0.64 eV at the conduction-band bottom), under the conditions of growth that favour the defect most, with chemical potentials, counted from the elements at 0 K, of −0.79 eV for La and −1.24 eV for Ca, in equilibrium with solid CaF₂ from the Materials Project, solid MgF₂ from the Materials Project, solid LaF₃ from the Materials Project and solid La₂Mg₁₇ from the Materials Project. Where the energy is below zero, the defect would form until it had moved the Fermi level. These energies put the crystal 67 meV per atom above its competing phases of other formulas, so it is taken as level with them, which narrows the chemical potentials' range or fixes them.", "At a charge of 0 the defect can capture a hole from the valence-band top, which frees 6.78 eV. Its luminescence isn't settled, since its levels aren't, so these numbers are only for information. The atoms then move, by 6.7 amu^½ Å in mass-weighted distance, and give 2.22 eV to phonons, so the emission peaks at 4.56 eV. Of that relaxation, 0.94 eV is the correction for the cell's size, mostly for the ions' polarisation beyond it. The motion and its forces are only those within the cell. By the forces that set off that motion, the phonons' mean energy is 43 meV, and so the Huang–Rhys factor is 51. That makes the band 0.73 eV wide at half its height in the cold, and 0.88 eV at 300 K. The two states' parabolas cross 2.3 eV up, which is the classical barrier to capture without light. Any error in HSE06's gap passes into these energies.", "At a charge of −1 at least one starting structure didn't settle, or rearranged the whole cell, and is left out. Where La has a partly filled d or f shell, its levels are less sure, since r²SCAN misplaces such a shell. At a charge of −1 the extra electrons spread widely from each of the search's usual starting structures that settled in PBEsol, whose conduction band lies too low. So four distorted starting structures were relaxed again at a k-point where that band lies 1.09 eV higher. The lowest structure that kept those electrons localised is the best at that charge back at the usual k-point, but its distortion reaches too far for this cell. A DX centre isn't ruled out.", "These further numbers aren't settled. A state at a charge of −1 isn't counted, since the whole cell rearranged. If it is counted, then by r²SCAN's own states, at +1 and −1, without the trapped one, (+1/−1) lies 1.22 eV below the conduction-band bottom."], "on_the_method": {"known_error": "Twenty donors' levels were 0.15 eV from measured ones on average, but the seven deeper than 0.1 eV were 0.4 off and the worst 1.4; formation energies were 0.5 eV off for Schottky and Frenkel pairs, nearly all in halides, and a like calculation of neutral oxygen vacancies was 0.8 eV off."}}, "run_times": {"this_property": ["Our DFT code, r²SCAN single point (12 atoms, 75 k-points): 9 s on 4 vCPUs (Intel Xeon).", "Our DFT code, HSE06 single point with band energies (12 atoms, 32 k-points, bands at 1 k-point): 19 s on 16 vCPUs (AMD EPYC).", "Our DFT code, r²SCAN single point with band energies (12 atoms, 128 k-points, bands at 4 k-points): 15 s on 4 vCPUs (Intel Xeon).", "Our DFT code, r²SCAN DFPT Γ-point phonons, permittivity and Born charges with their ground state (12 atoms, 75 k-points, further k-points of its own for the field's response): 37 s on 16 vCPUs (Intel Xeon).", "pydefect, finite-size charge corrections, 17 runs: 1 to 5 s each on 4 vCPUs (AMD EPYC), summing to 42 s.", "Its runs, timed or not, include those on the perfect crystal, and any on an element, but not those behind its hull of competing phases."]}}